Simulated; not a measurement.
{"formula": "SrPtGa2Si", "space_group": "Imm2", "property": "Bader charges", "method": {"name": "r²SCAN, with Bader's analysis of the density", "program": "our DFT code", "known_error": "In our tests on over 100 crystals, our DFT code's and VASP's mean charges of an element differed by 0.01 e in the median, and by about 0.3 e at most, in perchlorates, where our DFT code's match a calculation with all the electrons."}, "notes": ["Sites are numbered by element in the order of the structure's list, and are given only where an element's atoms differ by 0.05 e or more.", "A Bader charge is not an oxidation state: in a salt it's usually smaller, and in an alloy it also counts how the atoms share the space.", "Our own script averages the atoms' charges, and gives any maximum of the density on a bond between two like atoms of a non-metal or metalloid to those atoms.", "Electrons between the atoms, as in an electride, count as an atom's unless the density has a maximum there.", "The values leave out spin–orbit coupling."], "values": {"mean_charges_e": {"Sr": 1.37, "Pt": -1.33, "Ga": 0.03, "Si": -0.1}, "charges_of_unlike_sites_e": {"Ga1": -0.06, "Ga2": 0.11}, "mean_basin_volumes_Å3": {"Sr": 17.8, "Pt": 25.2, "Ga": 17.5, "Si": 18.5}}, "structure": {"cell": {"a": 4.245, "b": 4.256, "c": 10.68}, "sites": [["Sr", "2a", 0, 0, 0], ["Pt", "2b", 0, 0.5, 0.259], ["Ga", "2a", 0, 0, 0.6152], ["Ga", "2b", 0, 0.5, 0.7481], ["Si", "2a", 0, 0, 0.376]], "relaxed_in": "r²SCAN", "starting_structure": "a calculated one from the Alexandria database"}, "ground_state": {"method": "r²SCAN", "program": "our DFT code", "energy_above_hull_meV_per_atom": 78, "magnetic_order": "none"}, "run_times": {"this_property": ["Our DFT code, r²SCAN single point with Bader charges (5 atoms, 864 k-points): 26 s on 4 vCPUs (AMD EPYC)."]}}